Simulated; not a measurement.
{"formula": "LaYCu2O4", "space_group": "P-3m1", "property": "phonon spectrum", "method": {"name": "harmonic phonons by finite displacements in r²SCAN", "program": "Our DFT code for the forces and phonopy 4.13 for the interpolation, with our own scripts for the force constants and sums", "known_error": "In our tests of r²SCAN, 11 of 136 crystals with a measured structure had an imaginary mode, and in 7 crystals whose lowest mode was at 20i to 73i cm⁻¹, VASP's lay within 9 cm⁻¹ of it."}, "notes": ["The LO–TO splitting is from Born charges and ε∞ found by perturbation theory in our DFT code with r²SCAN.", "The zone's boundary is listed only where a wave doubles the cell.", "A negative frequency is an imaginary one.", "The remaining notes are on the crystal's structure and ground state.", "r²SCAN binds monovalent Cu in oxides too weakly against divalent Cu and the metal, by about 0.1 eV for each Cu atom in our test against measurement. So it makes Cu₂O unstable against CuO and Cu, though the real one is stable.", "r²SCAN puts Cu's and Ag's filled d levels too high, so such a compound's gap is typically 0.8 to 1.5 eV too narrow, and can close."], "caution": "Some of these results are doubtful; see the notes after them.", "structure": {"cell": {"a": 3.696, "c": 11.311}, "sites": [["La", "1a", 0, 0, 0], ["Y", "1b", 0, 0, 0.5], ["Cu", "2d", "1/3", "2/3", 0.2571], ["O", "2d", "1/3", "2/3", 0.0979], ["O", "2d", "1/3", "2/3", 0.4162]], "relaxed_in": "r²SCAN", "starting_structure": "a calculated one from the Open Quantum Materials Database"}, "values": {"has_imaginary_modes": true, "most_imaginary_frequency_cm-1": -32, "most_imaginary_at": "K", "highest_frequency_cm-1": 720, "optical_frequencies_at_gamma_cm-1": [33, 33, 108, 108, 120, 120, 166, 204, 222, 255, 255, 297, 297, 321, 321, 364, 364, 619, 657, 662, 720], "frequencies_at_zone_boundary_cm-1": {"A": [20, 20, 23, 23, 92, 104, 115, 115, 115, 115, 238, 255, 262, 262, 282, 282, 330, 330, 362, 362, 658, 660, 714, 718], "L": [22, 70, 83, 86, 98, 103, 118, 133, 159, 168, 242, 243, 283, 299, 306, 309, 321, 335, 427, 447, 597, 607, 643, 647], "M": [22, 71, 83, 84, 97, 103, 118, 134, 155, 174, 238, 247, 287, 290, 297, 319, 328, 332, 424, 449, 596, 607, 643, 646]}, "dispersion_cm-1": {"(ζ, 0, 0)": {"ζ = 0": [0, 0, 0, 33, 33, 108, 108, 120, 134, 166, 204, 222, 255, 256, 297, 321, 321, 364, 364, 441, 619, 657, 662, 720], "ζ = 1/8*": [19, 38, 58, 68, 83, 103, 107, 120, 141, 156, 199, 215, 259, 300, 310, 318, 318, 356, 361, 442, 621, 638, 654, 709], "ζ = 1/4": [36, 64, 86, 91, 91, 105, 123, 132, 135, 180, 197, 209, 268, 302, 303, 317, 335, 353, 383, 446, 610, 628, 634, 685], "ζ = 3/8*": [36, 73, 79, 86, 98, 110, 113, 129, 153, 180, 222, 234, 279, 292, 300, 321, 321, 343, 417, 448, 600, 614, 635, 662], "ζ = 1/2": [22, 71, 83, 84, 97, 103, 118, 134, 155, 174, 238, 247, 287, 290, 297, 319, 328, 332, 424, 449, 596, 607, 643, 646]}, "(ζ, ζ, 0)": {"ζ = 0": [0, 0, 0, 33, 33, 108, 108, 120, 134, 166, 204, 222, 255, 256, 297, 321, 321, 364, 364, 441, 619, 657, 662, 720], "ζ = 1/6*": [38, 78, 83, 91, 101, 110, 119, 136, 141, 189, 192, 211, 272, 300, 310, 314, 331, 351, 396, 444, 605, 627, 630, 677], "ζ = 1/4": [15, 76, 87, 88, 96, 105, 144, 154, 165, 184, 218, 229, 264, 299, 305, 312, 329, 343, 427, 449, 598, 604, 636, 652], "ζ = 1/3": [-32, 80, 86, 86, 91, 103, 154, 154, 202, 202, 213, 213, 253, 295, 311, 311, 338, 338, 435, 451, 597, 597, 641, 641], "ζ = 1/2": [22, 71, 83, 84, 97, 103, 118, 134, 155, 174, 238, 247, 287, 290, 297, 319, 328, 332, 424, 449, 596, 607, 643, 646]}, "(0, 0, ζ)": {"ζ = 0": [0, 0, 0, 33, 33, 108, 108, 120, 120, 167, 204, 255, 255, 267, 297, 297, 321, 321, 364, 364, 657, 662, 712, 720], "ζ = 1/8*": [5, 5, 25, 32, 32, 109, 109, 120, 120, 158, 210, 255, 255, 266, 295, 295, 323, 323, 364, 364, 657, 662, 712, 720], "ζ = 1/4*": [11, 11, 30, 30, 50, 110, 110, 119, 119, 141, 222, 257, 257, 263, 290, 290, 326, 326, 363, 363, 657, 661, 712, 719], "ζ = 3/8*": [16, 16, 26, 26, 74, 113, 113, 117, 117, 121, 232, 258, 260, 260, 285, 285, 329, 329, 363, 363, 658, 661, 713, 719], "ζ = 1/2": [20, 20, 23, 23, 92, 104, 115, 115, 115, 115, 238, 255, 262, 262, 282, 282, 330, 330, 362, 362, 658, 660, 714, 718]}}, "density_of_states": {"bin_width_cm-1": 40, "percent_of_modes": [3, 7, 17, 9, 5, 7, 4, 13, 9, 1, 4, 3, 0, 0, 2, 8, 6, 1], "percent_imaginary": 0.6}, "mean_frequency_cm-1": null, "zero_point_energy_meV_per_atom": null, "vibrational_entropy_J_per_K_mol_atoms": null, "isochoric_heat_capacity_J_per_K_mol_atoms": null}, "ground_state": {"method": "r²SCAN", "program": "our DFT code", "energy_above_hull_meV_per_atom": 55, "magnetic_order": "none"}, "notes_on_the_results": {"notes": ["The force constants are from frozen waves at 8 distinct wavevectors, on a superlattice that is at least 14 Å across. One more wave was calculated, where the interpolation was imaginary.", "There are imaginary modes at 1 of the 9 wavevectors that were calculated. The lowest calculated mode is 32i cm⁻¹ at K. It has 78% of its kinetic energy on La and 14% on Cu. La moves furthest. So the crystal would distort at 0 K, unless zero-point motion prevents it. Heat can make such a structure stable, which harmonic phonons can't show.", "The optical frequencies at Γ are without the shift of the longitudinal modes, which takes none above the highest.", "The sums over the modes don't count as values, since they need every mode to be real. With every imaginary mode, which is 0.6% of all, taken as a real one of the same size, the sums over the zone give a mean frequency of 281 cm⁻¹, a zero-point energy of 52.2 meV per atom, and at 298 K an entropy of 26.8 and a heat capacity of 20.7 J/(K·mol of atoms). The lowest gap in the spectrum runs from 455 to 596 cm⁻¹.", "The dispersion's lines are in the reciprocal axes of the conventional cell, and run from Γ up to the wave that doubles the primitive cell. A point with * is interpolated, which is least sure for the lowest branches, and can make a real mode imaginary. At ζ = 0 the longitudinal modes have their shift for that direction. Here the interpolation may well make the lowest modes too soft."]}, "run_times": {"this_property": ["Our DFT code, r²SCAN single point, 12 runs (8 atoms): from 7 s (144 k-points) to 29 s (256 k-points) on 4 vCPUs (AMD EPYC), summing to 4.5 min.", "Our DFT code, r²SCAN single point, 57 runs: from 14 s (16 atoms, 128 k-points) to 46 s (32 atoms, 64 k-points) on 16 vCPUs (AMD EPYC), summing to 28 min.", "Our DFT code, r²SCAN DFPT permittivity and Born charges with their ground state (8 atoms, 144 k-points, further k-points of its own for the field's response): 10 s on 16 vCPUs (AMD EPYC).", "phonopy, phonon spectrum and thermal properties from given force constants (8 atoms): 3 s on 4 vCPUs (AMD EPYC).", "phonopy, phonon density of states from given force constants (8 atoms): 2 s on 4 vCPUs (AMD EPYC).", "phonopy, phonon dispersion from given force constants (8 atoms): 2 s on 4 vCPUs (AMD EPYC).", "Together these used 7.7 vCPU-hours."]}}